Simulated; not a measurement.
{"formula": "Y5W2O12", "space_group": "C2/m", "property": "magnetic ground state among collinear orders", "method": {"name": "r²SCAN+U (U = 3 eV on W)", "program": "dft", "known_error": "On oxides and halides with a U in our tests, it told rightly whether a magnet has a net moment or is an antiferromagnet in 158 of 184, missed measured ordered moments by 0.3 μB on average, and gave an order to 10 of 11 that really have none. Its competing phases and elements may have used one too. Put on one zero, their energies agreed within 0.13 meV per atom in nine of ten, but about one magnetic run in fifty ended in another state."}, "notes": ["The moments are spins alone, and a site's is that within a sphere whose radius is about 0.4 of its atom's shortest bond.", "A label such as O1 counts that element's sites, in the structure's order.", "The values with spin–orbit coupling rest on a further run, with no atom moved and the spins started along c. All the others leave it out.", "A U works against bonds between atoms of Mo or W, and favours moments in their place: in our tests with r²SCAN, it removed the pairs of MoO₂'s measured structure, and took the real La₂Mo₂O₇ from 9 to 67 meV per atom above the hull. This crystal has such bonds, so its energy above the hull is probably too high."], "caution": "Some of these results are doubtful; see the notes after them.", "values": {"magnetic_order": "ferromagnetic", "kind_of_order_is_decided_in_this_method": false, "net_moment_μB_per_formula_unit": 1.0, "magnetisation_T": 0.046, "site_moments_μB": {"W": 0.18, "O1": 0.04}, "with_spin_orbit": {"sizes_of_spin_moments_μB": {"W": 0.18}, "net_spin_moment_μB_per_formula_unit": 0.98}, "without_it_on_the_same_k_points": {"sizes_of_spin_moments_μB": {"W": 0.18}, "net_spin_moment_μB_per_formula_unit": 1.0}}, "structure": {"cell": {"a": 12.304, "b": 5.716, "c": 7.526, "beta": 108.02}, "sites": [["Y", "2a", 0, 0, 0], ["Y", "4i", 0.3047, 0, 0.139], ["Y", "4i", 0.3136, 0, 0.6773], ["W", "4h", 0, 0.2175, 0.5], ["O", "4i", 0.0009, 0, 0.294], ["O", "4i", 0.4996, 0, 0.3196], ["O", "8j", 0.1549, 0.2523, 0.0749], ["O", "8j", 0.1637, 0.2563, 0.5832]], "relaxed_in": "r²SCAN+U (U = 3 eV on W)", "starting_structure": "a calculated one from the Alexandria database"}, "ground_state": {"method": "r²SCAN+U", "program": "dft", "energy_above_hull_meV_per_atom": 26}, "notes_on_the_results": {"notes": ["The lowest calculated mixture of competing phases rests on the fitted energy of W, with which that metal's compounds are usually off by 0.1 eV for each of its atoms, and seldom by over 0.3. Alloys and other metal-rich compounds of W are left out in r²SCAN+U, and one of them might lower the mixture.", "The magnetic order is undecided, since the lowest states are too close to rank with confidence. One of them has opposed spins and no net moment, and the values are for another.", "This is the lowest state found from 13 collinear starts. With the full k-points, and relaxed only where that promised a gain, the best other state, in which the share of W–W pairs that are opposed is none at 3.23 Å, none at 6.16 Å and all at 7.53 Å, lies within 0.1 meV per W of it.", "Where a spin is spread over several atoms, as here, the gap in r²SCAN+U was mostly from a tenth to nearly all of HSE06's in our tests."]}}